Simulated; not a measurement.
{"series": "β-hydride elimination, as the crystal changes (reaction: C₂H₅* → H* + C₂H₄(g); face: (0001); cover of the other sites: H; site: two neighbouring top atoms; other atom's group: H)", "what_changes": "the crystal", "about": "These values are gathered from the members' own records, and the series may have further members that aren't given here. A pair of members is compared in the methods that have both. The methods disagree on it if two put it in opposite orders, each by more than any stated margin, and it's otherwise too close to tell if one is within that margin. Signs are counted likewise. A percentage is null where the mean size is within the margin. Agreement between methods doesn't show that they're right.", "quantities": [{"quantity": "the barrier from the lowest earlier minimum on the surface to the saddle, in eV", "methods_and_checks": [{"for": ["4H-SiC, at two neighbouring top atoms (Si–C₂H₅ and Si–H)"], "about": "Plane-wave PAW DFT on slabs in the DFT code, with no zero-point terms. A learned potential proposed the structures, r²SCAN+rVV10 converged them, and any other method is a single point on those. Too few measurements were found to check this sort of step. Against 2 barriers to ethylene's leaving from ethyl groups on Si(001), with and without Ge, with zero-point terms added and the lowest of our mechanisms for each, r²SCAN+rVV10 was off by 0.06 eV on average (3% of their mean size), and too high in 1. On the same structures the error was 0.17 eV (9%) in HSE06-D3(BJ), 0.16 eV (8%) in rev-vdW-DF2, 0.59 eV (31%) in RPBE. Both references rest on desorption peaks with an assumed prefactor, and are uncertain by about 15%. RPBE has no dispersion term, so can put a state that dispersion binds, as it does a large adsorbed molecule, far too high. The methods' agreement is therefore also counted without it. A value “on a cluster” is a hybrid's on the slab, corrected to the named method on a cluster that is cut from it, and so isn't independent of that hybrid's."}, {"for": ["AlN, at two neighbouring top atoms (Al–C₂H₅ and Al–H), with one top atom in four uncovered", "GaN, at two neighbouring top atoms (Ga–C₂H₅ and Ga–H), with one top atom in four uncovered", "InN, at two neighbouring top atoms (In–C₂H₅ and In–H), with one top atom in four uncovered"], "about": "Plane-wave PAW DFT on slabs in the DFT code, with no zero-point terms. A learned potential proposed the structures, r²SCAN+rVV10 converged them, and any other method is a single point on those. Too few measurements were found to check this sort of step. Against 2 barriers to ethylene's leaving from ethyl groups on Si(001), with and without Ge, with zero-point terms added and the lowest of our mechanisms for each, r²SCAN+rVV10 was off by 0.06 eV on average (3% of their mean size), and too high in 1. On the same structures the error was 0.17 eV (9%) in HSE06-D3(BJ), 0.16 eV (8%) in rev-vdW-DF2, 0.59 eV (31%) in RPBE. Both references rest on desorption peaks with an assumed prefactor, and are uncertain by about 15%. RPBE has no dispersion term, so can put a state that dispersion binds, as it does a large adsorbed molecule, far too high. The methods' agreement is therefore also counted without it."}], "members": [{"member": "4H-SiC, at two neighbouring top atoms (Si–C₂H₅ and Si–H)", "r²SCAN+rVV10": 3.76, "CCSD(T) on a cluster": 4.0, "HSE06-D3(BJ)": 3.8, "rev-vdW-DF2": 3.57, "RPBE": 3.66, "ωB97M-V": 3.96}, {"member": "AlN, at two neighbouring top atoms (Al–C₂H₅ and Al–H), with one top atom in four uncovered", "r²SCAN+rVV10": 1.02, "HSE06-D3(BJ)": 1.04, "rev-vdW-DF2": 0.92, "RPBE": 0.92, "ωB97M-V": 0.95}, {"member": "GaN, at two neighbouring top atoms (Ga–C₂H₅ and Ga–H), with one top atom in four uncovered", "r²SCAN+rVV10": 1.03, "HSE06-D3(BJ)": 1.15, "rev-vdW-DF2": 0.98, "RPBE": 1.07, "ωB97M-V": 1.19}, {"member": "InN, at two neighbouring top atoms (In–C₂H₅ and In–H), with one top atom in four uncovered", "r²SCAN+rVV10": 1.11, "HSE06-D3(BJ)": 1.18, "rev-vdW-DF2": 1.11, "RPBE": 1.12}], "agreement": {"margin": 0.03, "all methods but CCSD(T) on a cluster and RPBE": {"on_each_member's_sign": {"agree": 4, "disagree": 0}, "on_each_pair's_order": {"agree": 4, "disagree": 0, "too_close_to_tell": 2}}, "all methods": {"on_each_member's_sign": {"agree": 4, "disagree": 0}, "on_each_pair's_order": {"agree": 4, "disagree": 0, "too_close_to_tell": 2}}, "HSE06-D3(BJ) against r²SCAN+rVV10": {"on_each_member's_sign": {"agree": 4, "disagree": 0}, "on_each_pair's_order": {"agree": 4, "disagree": 0, "too_close_to_tell": 2}, "mean_difference": 0.0625, "mean_absolute_difference_as_percent_of_the_mean_size": 3.6, "mean_absolute_difference_in_changes_between_members_as_percent_of_their_mean_size": 4.0}, "rev-vdW-DF2 against r²SCAN+rVV10": {"on_each_member's_sign": {"agree": 4, "disagree": 0}, "on_each_pair's_order": {"agree": 5, "disagree": 0, "too_close_to_tell": 1}, "mean_difference": -0.085, "mean_absolute_difference_as_percent_of_the_mean_size": 4.9, "mean_absolute_difference_in_changes_between_members_as_percent_of_their_mean_size": 7.5}, "ωB97M-V against r²SCAN+rVV10": {"on_each_member's_sign": {"agree": 3, "disagree": 0}, "on_each_pair's_order": {"agree": 2, "disagree": 0, "too_close_to_tell": 1}, "mean_difference": 0.0967, "mean_absolute_difference_as_percent_of_the_mean_size": 7.4, "mean_absolute_difference_in_changes_between_members_as_percent_of_their_mean_size": 9.9}, "RPBE against r²SCAN+rVV10": {"on_each_member's_sign": {"agree": 4, "disagree": 0}, "on_each_pair's_order": {"agree": 5, "disagree": 0, "too_close_to_tell": 1}, "mean_difference": -0.0375, "mean_absolute_difference_as_percent_of_the_mean_size": 3.6, "mean_absolute_difference_in_changes_between_members_as_percent_of_their_mean_size": 6.4}}}, {"quantity": "the largest rise on the whole way from the reactants to the products, any desorption included, in eV", "methods_and_checks": [{"for": ["4H-SiC, at two neighbouring top atoms (Si–C₂H₅ and Si–H)"], "about": "Plane-wave PAW DFT on slabs in the DFT code, with no zero-point terms. A learned potential proposed the structures, r²SCAN+rVV10 converged them, and any other method is a single point on those. Too few measurements were found to check this sort of step. Against 2 barriers to ethylene's leaving from ethyl groups on Si(001), with and without Ge, with zero-point terms added and the lowest of our mechanisms for each, r²SCAN+rVV10 was off by 0.06 eV on average (3% of their mean size), and too high in 1. On the same structures the error was 0.17 eV (9%) in HSE06-D3(BJ), 0.16 eV (8%) in rev-vdW-DF2, 0.59 eV (31%) in RPBE. Both references rest on desorption peaks with an assumed prefactor, and are uncertain by about 15%. RPBE has no dispersion term, so can put a state that dispersion binds, as it does a large adsorbed molecule, far too high. The methods' agreement is therefore also counted without it. A value “on a cluster” is a hybrid's on the slab, corrected to the named method on a cluster that is cut from it, and so isn't independent of that hybrid's."}, {"for": ["AlN, at two neighbouring top atoms (Al–C₂H₅ and Al–H), with one top atom in four uncovered", "GaN, at two neighbouring top atoms (Ga–C₂H₅ and Ga–H), with one top atom in four uncovered", "InN, at two neighbouring top atoms (In–C₂H₅ and In–H), with one top atom in four uncovered"], "about": "Plane-wave PAW DFT on slabs in the DFT code, with no zero-point terms. A learned potential proposed the structures, r²SCAN+rVV10 converged them, and any other method is a single point on those. Too few measurements were found to check this sort of step. Against 2 barriers to ethylene's leaving from ethyl groups on Si(001), with and without Ge, with zero-point terms added and the lowest of our mechanisms for each, r²SCAN+rVV10 was off by 0.06 eV on average (3% of their mean size), and too high in 1. On the same structures the error was 0.17 eV (9%) in HSE06-D3(BJ), 0.16 eV (8%) in rev-vdW-DF2, 0.59 eV (31%) in RPBE. Both references rest on desorption peaks with an assumed prefactor, and are uncertain by about 15%. RPBE has no dispersion term, so can put a state that dispersion binds, as it does a large adsorbed molecule, far too high. The methods' agreement is therefore also counted without it."}], "members": [{"member": "4H-SiC, at two neighbouring top atoms (Si–C₂H₅ and Si–H)", "r²SCAN+rVV10": 3.76, "CCSD(T) on a cluster": 4.0, "HSE06-D3(BJ)": 3.8, "rev-vdW-DF2": 3.57, "RPBE": 3.66, "ωB97M-V": 3.96}, {"member": "AlN, at two neighbouring top atoms (Al–C₂H₅ and Al–H), with one top atom in four uncovered", "r²SCAN+rVV10": 2.12, "HSE06-D3(BJ)": 2.24, "rev-vdW-DF2": 1.87, "RPBE": 1.22, "ωB97M-V": 2.09}, {"member": "GaN, at two neighbouring top atoms (Ga–C₂H₅ and Ga–H), with one top atom in four uncovered", "r²SCAN+rVV10": 1.75, "HSE06-D3(BJ)": 1.86, "rev-vdW-DF2": 1.55, "RPBE": 1.07, "ωB97M-V": 1.73}, {"member": "InN, at two neighbouring top atoms (In–C₂H₅ and In–H), with one top atom in four uncovered", "r²SCAN+rVV10": 1.57, "HSE06-D3(BJ)": 1.65, "rev-vdW-DF2": 1.39, "RPBE": 1.12}], "agreement": {"margin": 0.03, "all methods but CCSD(T) on a cluster and RPBE": {"on_each_member's_sign": {"agree": 4, "disagree": 0}, "on_each_pair's_order": {"agree": 6, "disagree": 0}}, "all methods": {"on_each_member's_sign": {"agree": 4, "disagree": 0}, "on_each_pair's_order": {"agree": 5, "disagree": 1}}, "HSE06-D3(BJ) against r²SCAN+rVV10": {"on_each_member's_sign": {"agree": 4, "disagree": 0}, "on_each_pair's_order": {"agree": 6, "disagree": 0}, "mean_difference": 0.0875, "mean_absolute_difference_as_percent_of_the_mean_size": 3.8, "mean_absolute_difference_in_changes_between_members_as_percent_of_their_mean_size": 3.9}, "rev-vdW-DF2 against r²SCAN+rVV10": {"on_each_member's_sign": {"agree": 4, "disagree": 0}, "on_each_pair's_order": {"agree": 6, "disagree": 0}, "mean_difference": -0.205, "mean_absolute_difference_as_percent_of_the_mean_size": 8.9, "mean_absolute_difference_in_changes_between_members_as_percent_of_their_mean_size": 3.2}, "ωB97M-V against r²SCAN+rVV10": {"on_each_member's_sign": {"agree": 3, "disagree": 0}, "on_each_pair's_order": {"agree": 3, "disagree": 0}, "mean_difference": 0.05, "mean_absolute_difference_as_percent_of_the_mean_size": 3.3, "mean_absolute_difference_in_changes_between_members_as_percent_of_their_mean_size": 11.4}, "RPBE against r²SCAN+rVV10": {"on_each_member's_sign": {"agree": 4, "disagree": 0}, "on_each_pair's_order": {"agree": 5, "disagree": 1}, "mean_difference": -0.532, "mean_absolute_difference_as_percent_of_the_mean_size": 23.2, "mean_absolute_difference_in_changes_between_members_as_percent_of_their_mean_size": 37.9}}}, {"quantity": "the reaction energy, in eV", "methods_and_checks": [{"for": ["4H-SiC, at two neighbouring top atoms (Si–C₂H₅ and Si–H)"], "about": "Plane-wave PAW DFT on slabs in the DFT code, with no zero-point terms. A learned potential proposed the structures, r²SCAN+rVV10 converged them, and any other method is a single point on those. Too few measurements were found to check this sort of step. Against 2 barriers to ethylene's leaving from ethyl groups on Si(001), with and without Ge, with zero-point terms added and the lowest of our mechanisms for each, r²SCAN+rVV10 was off by 0.06 eV on average (3% of their mean size), and too high in 1. On the same structures the error was 0.17 eV (9%) in HSE06-D3(BJ), 0.16 eV (8%) in rev-vdW-DF2, 0.59 eV (31%) in RPBE. Both references rest on desorption peaks with an assumed prefactor, and are uncertain by about 15%. RPBE has no dispersion term, so can put a state that dispersion binds, as it does a large adsorbed molecule, far too high. The methods' agreement is therefore also counted without it. A value “on a cluster” is a hybrid's on the slab, corrected to the named method on a cluster that is cut from it, and so isn't independent of that hybrid's."}, {"for": ["AlN, at two neighbouring top atoms (Al–C₂H₅ and Al–H), with one top atom in four uncovered", "GaN, at two neighbouring top atoms (Ga–C₂H₅ and Ga–H), with one top atom in four uncovered", "InN, at two neighbouring top atoms (In–C₂H₅ and In–H), with one top atom in four uncovered"], "about": "Plane-wave PAW DFT on slabs in the DFT code, with no zero-point terms. A learned potential proposed the structures, r²SCAN+rVV10 converged them, and any other method is a single point on those. Too few measurements were found to check this sort of step. Against 2 barriers to ethylene's leaving from ethyl groups on Si(001), with and without Ge, with zero-point terms added and the lowest of our mechanisms for each, r²SCAN+rVV10 was off by 0.06 eV on average (3% of their mean size), and too high in 1. On the same structures the error was 0.17 eV (9%) in HSE06-D3(BJ), 0.16 eV (8%) in rev-vdW-DF2, 0.59 eV (31%) in RPBE. Both references rest on desorption peaks with an assumed prefactor, and are uncertain by about 15%. RPBE has no dispersion term, so can put a state that dispersion binds, as it does a large adsorbed molecule, far too high. The methods' agreement is therefore also counted without it."}], "members": [{"member": "4H-SiC, at two neighbouring top atoms (Si–C₂H₅ and Si–H)", "r²SCAN+rVV10": 1.45, "CCSD(T) on a cluster": 1.4, "HSE06-D3(BJ)": 1.59, "rev-vdW-DF2": 1.31, "RPBE": 0.73, "ωB97M-V": 1.46}, {"member": "AlN, at two neighbouring top atoms (Al–C₂H₅ and Al–H), with one top atom in four uncovered", "r²SCAN+rVV10": 1.97, "HSE06-D3(BJ)": 2.08, "rev-vdW-DF2": 1.72, "RPBE": 1.07, "ωB97M-V": 1.93}, {"member": "GaN, at two neighbouring top atoms (Ga–C₂H₅ and Ga–H), with one top atom in four uncovered", "r²SCAN+rVV10": 1.61, "HSE06-D3(BJ)": 1.71, "rev-vdW-DF2": 1.42, "RPBE": 0.8, "ωB97M-V": 1.59}, {"member": "InN, at two neighbouring top atoms (In–C₂H₅ and In–H), with one top atom in four uncovered", "r²SCAN+rVV10": 1.57, "HSE06-D3(BJ)": 1.65, "rev-vdW-DF2": 1.39, "RPBE": 0.87}], "agreement": {"margin": 0.03, "all methods but CCSD(T) on a cluster and RPBE": {"on_each_member's_sign": {"agree": 4, "disagree": 0}, "on_each_pair's_order": {"agree": 5, "disagree": 0, "too_close_to_tell": 1}}, "all methods": {"on_each_member's_sign": {"agree": 4, "disagree": 0}, "on_each_pair's_order": {"agree": 5, "disagree": 1}}, "HSE06-D3(BJ) against r²SCAN+rVV10": {"on_each_member's_sign": {"agree": 4, "disagree": 0}, "on_each_pair's_order": {"agree": 6, "disagree": 0}, "mean_difference": 0.107, "mean_absolute_difference_as_percent_of_the_mean_size": 6.5, "mean_absolute_difference_in_changes_between_members_as_percent_of_their_mean_size": 11.9}, "rev-vdW-DF2 against r²SCAN+rVV10": {"on_each_member's_sign": {"agree": 4, "disagree": 0}, "on_each_pair's_order": {"agree": 5, "disagree": 0, "too_close_to_tell": 1}, "mean_difference": -0.19, "mean_absolute_difference_as_percent_of_the_mean_size": 11.5, "mean_absolute_difference_in_changes_between_members_as_percent_of_their_mean_size": 21.3}, "ωB97M-V against r²SCAN+rVV10": {"on_each_member's_sign": {"agree": 3, "disagree": 0}, "on_each_pair's_order": {"agree": 3, "disagree": 0}, "mean_difference": -0.0167, "mean_absolute_difference_as_percent_of_the_mean_size": 1.4, "mean_absolute_difference_in_changes_between_members_as_percent_of_their_mean_size": 9.6}, "RPBE against r²SCAN+rVV10": {"on_each_member's_sign": {"agree": 4, "disagree": 0}, "on_each_pair's_order": {"agree": 5, "disagree": 1}, "mean_difference": -0.782, "mean_absolute_difference_as_percent_of_the_mean_size": 47.4, "mean_absolute_difference_in_changes_between_members_as_percent_of_their_mean_size": 43.1}}}]}